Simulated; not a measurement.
{"formula": "VWIr3", "space_group": "P-1", "property": "optical response and colour of a metal", "method": {"name": "r²SCAN", "program": "dft", "known_error": "In our tests on 21 metals, its reflectance near 633 nm missed the measured one by 4 percentage points in the median, but by 19 to 28 in copper, TiN and AuAl₂, and in an earlier test by 38 in VN."}, "notes": ["The spectrum is that of independent particles, without local fields or spin–orbit coupling. The free electrons' damping isn't calculated, but taken as 0.1 eV. The transitions between bands are smeared by 0.1 eV, and their lifetimes, which would smooth peaks and dips, are left out.", "A reflectance is a flat surface's at normal incidence, and the colour is that of its mirror reflection in daylight. They and ε are means over polarisations. The film is free-standing and has that mean ε, and the sunlight is AM1.5G. The sphere is far smaller than the wavelength, and a value for a range is a mean over photon energy.", "The lowest plasmon is taken as the first energy at which ε₁ rises through zero with an ε₂ under 2, or under 5 if that zero is sharp."], "values": {"unscreened_plasma_energy_of_free_electrons_eV": 3.77, "least_unscreened_plasma_energy_over_polarisations_eV": 3.37, "polarisation_of_plasmon_and_onset": "in the direction in which the crystal conducts best", "lowest_plasmon_eV": null, "interband_onset_eV": null, "reflectance_percent": {"450 nm": 62, "550 nm": 63, "633 nm": 63, "650 nm": 63}, "permittivity_at_633_nm": {"ε1": 2.5, "ε2": 39}, "interband_ε2": {"0.5 eV": 129, "0.75 eV": 80, "1 eV": 59, "1.25 eV": 47, "1.5 eV": 42, "2 eV": 38, "3 eV": 27, "5 eV": 12}, "colour_CIELAB": {"L*": 83, "a*": 0, "b*": 1, "C*": 1}, "sunlight_absorbed_by_an_opaque_piece_percent": 34, "daylight_through_a_10_nm_film_percent": 11, "width_of_hyperbolic_range_eV": 0.0, "absorption_of_a_small_sphere_in_water_um2_per_um3": {"400 to 700 nm": 8.0, "700 to 1350 nm": 3.1}, "mean_interband_ε2_from_800_to_2500_nm": 66}, "structure": {"cell": {"a": 4.698, "b": 5.419, "c": 6.144, "alpha": 102.25, "beta": 97.87, "gamma": 106.43}, "sites": [["V", "2i", 0.1177, 0.4445, 0.1954], ["W", "2i", 0.3119, 0.8634, 0.6134], ["Ir", "2i", 0.0978, 0.9398, 0.2024], ["Ir", "2i", 0.2842, 0.3541, 0.5908], ["Ir", "2i", 0.4875, 0.7432, 0.9966]], "relaxed_in": "r²SCAN", "starting_structure": "a calculated one from the Alexandria database"}, "ground_state": {"method": "r²SCAN", "program": "dft", "energy_above_hull_meV_per_atom": 93, "magnetic_order": "none"}, "notes_on_the_results": {"notes": ["The free electrons' plasma energy is 3.77 eV (4.3 at 43° from b, 3.6 at 46° from c and 3.4 at 20° from a). The plasmon is given for light polarised in the direction in which the crystal conducts best. That polarisation's ε₁ first rises through zero at 1.53 eV, but with an ε₂ of 44 that is too damped to count as a plasmon. That polarisation has no plasmon up to 24 eV.", "For light polarised in the direction in which the crystal conducts best, the ε₂ of the transitions between bands is already over 1 at 0.3 eV, the lowest energy that is looked at, so no onset is given.", "At 633 nm, by axis, ε is −5.4 + 38i at 12° from c, 3.0 + 39i at 39° from b and 10 + 38i at 21° from a. Depending on the polarisation, the reflectance runs from 61 to 66%, a contrast of 5 points.", "The absorption of a small sphere of it in water has no strong, clear peak between 0.5 and 5 eV, but rises to 38 μm² per μm³ by 5 eV. The sphere's plasmon needs ε₁ near −3.5 and a small ε₂.", "From 1.21 eV to 2.60 eV, ε₁ is negative for one polarisation and positive for another. But to count as hyperbolic it has to be larger in size than ε₂ in both, and no such range is 0.05 eV wide. Within that stretch it comes nearest at 1.84 eV, where ε is −6.7 + 41i at 9° from c and 10 + 36i at 20° from a."]}, "run_times": {"this_property": ["r²SCAN single point with independent-particle optics (10 atoms, 420 k-points, 174 bands, k·p interpolation between the k-points): 2.0 min on 16 vCPUs (Intel Xeon)."]}}